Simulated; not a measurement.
{"formula": "Cd2Ge2As3P", "space_group": "C2", "property": "infrared spectrum", "method": {"name": "r²SCAN+rVV10, from the harmonic vibrations at Γ and the Born charges, with the response to a field in r²SCAN", "program": "dft", "known_error": "In our tests of r²SCAN on 200 measured infrared and Raman lines of 41 crystals, half of the frequencies were within 1.6% and nine in ten within 7%, soft ones worst, but no intensity was compared with a measurement."}, "notes": ["By symmetry, the optical modes are 10A + 11B, seen in both Raman and infrared spectra.", "The lines are at their harmonic, transverse frequencies. Stability away from Γ wasn't calculated. Only some are described one by one, mostly the strongest. Intensities are areas, averaged over directions and for a mole of the formula as it's written. A relative one has the largest as 100. Brackets give the direction of the field that is absorbed. Only the main shares of the kinetic energy are given. A line with no motion named may still stretch bonds."], "caution": "Some of these results are doubtful; see the notes after them.", "values": {"infrared_active_lines": 21, "strongest_line_cm-1": 361, "its_intensity_km_per_mol": 304, "total_intensity_km_per_mol": 1608, "highest_polar_longitudinal_frequency_cm-1": 369, "lines": [{"frequency_cm-1": 48, "symmetry": "A (∥ b)", "relative_intensity": 0, "raman_active": true, "kinetic_energy": "Cd 64%, As 27%"}, {"frequency_cm-1": 159, "symmetry": "B (⊥ b)", "relative_intensity": 18, "raman_active": true, "kinetic_energy": "Cd 47%, Ge 30%, As 23%"}, {"frequency_cm-1": 200, "symmetry": "B (⊥ b)", "relative_intensity": 42, "raman_active": true, "kinetic_energy": "As 77%, Cd 20%"}, {"frequency_cm-1": 201, "symmetry": "A (∥ b)", "relative_intensity": 21, "raman_active": true, "kinetic_energy": "As 69%, Cd 31%"}, {"frequency_cm-1": 259, "symmetry": "B (⊥ b)", "relative_intensity": 23, "raman_active": true, "kinetic_energy": "Ge 53%, As 44%", "motion": "stretches Ge–As"}, {"frequency_cm-1": 267, "symmetry": "B (⊥ b)", "relative_intensity": 73, "raman_active": true, "kinetic_energy": "As 51%, Ge 48%", "motion": "stretches Ge–As"}, {"frequency_cm-1": 270, "symmetry": "A (∥ b)", "relative_intensity": 53, "raman_active": true, "kinetic_energy": "Ge 51%, As 49%", "motion": "stretches Ge–As"}, {"frequency_cm-1": 287, "symmetry": "B (⊥ b)", "relative_intensity": 70, "raman_active": true, "kinetic_energy": "P 88%"}, {"frequency_cm-1": 339, "symmetry": "A (∥ b)", "relative_intensity": 82, "raman_active": true, "kinetic_energy": "P 78%, Ge 19%", "motion": "stretches Ge–P"}, {"frequency_cm-1": 361, "symmetry": "B (⊥ b)", "relative_intensity": 100, "raman_active": true, "kinetic_energy": "P 79%, Ge 21%", "motion": "stretches Ge–P"}], "all_absorbing_lines_cm-1": [48, 49, 75, 75, 96, 102, 159, 163, 191, 194, 200, 201, 216, 223, 255, 259, 267, 270, 287, 339, 361], "their_relative_intensities": [0, 0, 1, 0, 2, 3, 18, 15, 8, 0, 42, 21, 2, 9, 8, 23, 73, 53, 70, 82, 100]}, "structure": {"cell": {"a": 12.543, "b": 5.92, "c": 5.877, "beta": 117.45}, "sites": [["Cd", "4c", 0.1205, 0, 0.8615], ["Ge", "4c", 0.1236, 0.5127, 0.3783], ["As", "2a", 0, 0.2883, 0], ["As", "4c", 0.2503, 0.2605, 0.7241], ["P", "2b", 0, 0.7231, 0.5]], "relaxed_in": "r²SCAN+rVV10", "starting_structure": "a calculated one from the Open Quantum Materials Database"}, "ground_state": {"method": "r²SCAN+rVV10", "program": "dft", "energy_above_hull_meV_per_atom": 2, "magnetic_order": "none"}, "notes_on_the_results": {"notes": ["The second strongest line, at 339 cm⁻¹, is 82% as strong as the strongest, so a small error could make them change places.", "The Born charges, as means over directions and each element's atoms, are 2.11 for Cd, 2.07 for Ge, −1.98 for As and −2.44 for P.", "The remaining notes are on the crystal's structure and ground state.", "In r²SCAN+rVV10, a gap as narrow as this crystal's is often half the real one, or less."]}, "run_times": {"this_property": ["r²SCAN+rVV10 finite-difference Γ-point phonons with their ground state (8 atoms, 200 k-points): 7.0 min on 16 vCPUs (AMD EPYC).", "r²SCAN DFPT permittivity and Born charges with their ground state (8 atoms, 200 k-points, 7,680-point k-mesh for the field's response in a reduced basis): 47 min on 32 vCPUs (AMD EPYC).", "Together these used 27 vCPU-hours."]}}